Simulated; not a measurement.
{"formula": "SrCoIrAs2", "space_group": "I-4m2", "property": "plasma frequency and Fermi velocity", "method": {"name": "r²SCAN", "program": "The DFT code and BoltzTraP2 26.3.1", "known_error": "In our tests on 28 metals, its plasma frequencies missed the measured ones by 13% in the median and were mostly too high, most of all in the magnets Fe and FeSn, at 1.7 and 2.6 times the measured."}, "notes": ["BoltzTraP2 interpolated the bands from 453 irreducible k-points. The sums over the Fermi surface are at 300 K, without spin–orbit coupling. The plasma frequency is Drude's, unscreened. All electrons are taken to have one mean free path λ, which isn't calculated. Correlations that make electrons heavier are left out.", "These are the figures of the magnetic order that is given, and can change much with that order.", "The remaining notes are on the crystal's structure and ground state.", "r²SCAN puts the magnetic metals Cr, Fe and Co too low in energy beside many of their compounds, so one that has been made can seem unstable, most of all where that element is among its competing phases.", "r²SCAN can give a metal moments that are too large, or that the real one lacks, and can choose the wrong order."], "values": {"plasma_frequency_eV": 3.32, "rms_fermi_velocity_1e5_m_per_s": 4.31, "resistivity_times_mean_free_path_1e-16_ohm_m2": 21.3, "lowest_plasma_frequency_eV": 2.64, "highest_plasma_frequency_eV": 3.62, "resistivity_times_mean_free_path_along_best_axis_1e-16_ohm_m2": 18.5, "resistivity_times_mean_free_path_along_worst_axis_1e-16_ohm_m2": 30.6}, "structure": {"cell": {"a": 4.084, "c": 11.694}, "sites": [["Sr", "2a", 0, 0, 0], ["Co", "2c", 0, 0.5, 0.25], ["Ir", "2d", 0, 0.5, 0.75], ["As", "4e", 0, 0, 0.3584]], "relaxed_in": "r²SCAN", "starting_structure": "a calculated one from the Alexandria database"}, "ground_state": {"method": "r²SCAN", "program": "dft", "energy_above_hull_meV_per_atom": 50, "magnetic_order": "antiferromagnetic"}, "notes_on_the_results": {"notes": ["The plasma frequency is 3.62 eV in the ab plane and 2.64 along c, with a root mean square of 3.32. On their own k-mesh, these sums have 0.44 states per eV and atom at the Fermi level.", "The resistivity times λ is 18.5 × 10⁻¹⁶ Ω m² in the ab plane and 30.6 along c, with a harmonic mean of 21.3."]}, "run_times": {"this_property": ["r²SCAN single point with band energies, 5 runs (10 atoms, 560 k-points, spin-polarised): from 28 s (bands at 72 k-points) to 67 s (bands at 320 k-points) on 16 vCPUs (AMD EPYC), summing to 4.1 min.", "BoltzTraP2, band interpolation and Boltzmann transport, 3 runs (10 atoms, 10 bands): from 4 s (72 irreducible k-points) to 8 s (453 irreducible k-points) on 4 vCPUs (AMD EPYC), summing to 17 s.", "Together these used 67 vCPU-minutes."]}}